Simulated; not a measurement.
{"formula": "W2N", "space_group": "P6_3/mmc", "property": "dilute substitutional solute", "of": {"solute": "O", "on_the_site_of": "N"}, "method": {"name": "r²SCAN supercell, relaxed in a fixed cell and corrected for its strain", "program": "dft", "known_error": "In pure non-magnetic metals, plain r²SCAN missed 22 measured heats of solution by 0.13 eV on average and up to 0.5, 32 changes of volume by 0.6 Å³ and up to 3.8, with transition metals' the worst, and 18 bindings with a vacancy by 0.07 eV and up to 0.2, and all three heats at saturation were 0.3 to 0.7 eV too high; no compound was checked."}, "notes": ["One atom of O took the place of one of N in a supercell of 72 atoms that repeats every 9.9 Å, and the atoms were relaxed in the fixed cell.", "No site between the atoms was calculated. Each relaxation kept its starting symmetry, so a lower form with less would have been missed. Zero-point motion and the entropy of vibrations are left out.", "In a compound the vacancy that binds most strongly may be a rare one, and the commonest may bind much less, or be repelled.", "The values leave out spin–orbit coupling."], "values": {"replaces": "N", "heat_of_solution_from_its_element_eV": -1.59, "chemical_potential_of_the_replaced_atom_for_that_heat_from_its_element_eV": -0.96, "heat_of_solution_at_saturation_eV": 1.57, "change_of_volume_Å3_per_solute_atom": 0.3, "strongest_binding_with_a_neighbouring_vacancy_eV": 0.7, "that_vacancy_is_of": "W"}, "structure": {"cell": {"a": 2.85, "c": 10.33}, "sites": [["W", "4f", "1/3", "2/3", 0.6118], ["N", "2c", "1/3", "2/3", 0.25]], "relaxed_in": "r²SCAN", "starting_structure": "a calculated one from the Alexandria database"}, "ground_state": {"method": "r²SCAN", "program": "dft", "energy_above_hull_meV_per_atom": 72, "magnetic_order": "none"}, "notes_on_the_results": {"notes": ["Its heat of solution on N is −1.59 eV, counted from O₂ molecules, so dissolving it gives off heat. By these energies the host can't form from its gas at 1000 K and 1 bar, so that is in the growth that needs the least of it, with a chemical potential, counted from the element at 0 K, of −0.96 eV for N, in equilibrium with elemental W. At saturation the heat on N is 1.57 eV, with chemical potentials, counted from the elements at 0 K, of −3.15 eV for O and −0.96 eV for N, in equilibrium with elemental W and solid WO₂ from the Materials Project. The higher that is, the less dissolves there. The other elements' sites weren't calculated, and may be cheaper. The host lies 72 meV per atom above its competing phases, which set the chemical potentials. Its own atoms' are on average that much higher, and one element's may be several times that, which would shift the heats.", "Relaxing moves the nearest atoms: 6 W by 0.04 Å outwards on average. By the cell's stress and the host's bulk modulus, each atom of O would swell the crystal by 0.3 Å³, or 3% of a mean atom's volume. No moment was put on the solute.", "Its binding energy with a vacancy of W at 2.18 Å is 0.70 eV, so they attract. There the O moves 0.04 Å away from the empty site. With other neighbours it is 0.03 eV for N at 2.85 Å. Each is counted from the solute and the vacancy in cells of their own, with every cell corrected for its strain."]}, "run_times": {"this_property": ["Choice of a supercell: 2 s on 16 vCPUs (AMD EPYC).", "r²SCAN single point, 3 runs (6 atoms, 2,592 k-points): 10 to 12 s each on 4 vCPUs (AMD EPYC), summing to 33 s.", "r²SCAN single point, 10 runs: from 61 s (71 atoms, 3×3×3 k-mesh, spin-polarised) to 5.8 min (71 atoms, 6×6×6 k-mesh) on 16 vCPUs, summing to 26 min.", "r²SCAN relaxation in a fixed cell, 10 runs (3×3×3 k-mesh): from 40 s (71 atoms, 5 steps) to 86 s (71 atoms, 6 steps) on 16 vCPUs, summing to 9.9 min.", "Together these used 9.7 vCPU-hours.", "Its runs, timed or not, include those on the perfect crystal, but not any shared ones behind its elements' energies and its competing phases."]}}